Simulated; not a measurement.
{"formula": "Ba2HfSnO6", "space_group": "Fm-3m", "property": "band gap under pressure", "method": {"name": "r²SCAN, from cells of slightly less and more volume with the shape and atoms relaxed, at 0 K", "program": "dft", "known_error": "In our tests of r²SCAN on nine mostly stiff crystals without moments, the gap's dE/d ln V was on average 1.0 eV from the measured one and its dE/dP 7 meV per GPa, though a soft crystal's error per GPa can be many times that."}, "notes": ["The slopes leave out spin–orbit coupling, which can change them.", "The remaining notes are on the crystal's structure and ground state.", "The gap in r²SCAN is typically 20 to 30% too narrow, by our tests."], "structure": {"cell": {"a": 8.304}, "sites": [["Ba", "8c", 0.25, 0.25, 0.25], ["Hf", "4a", 0, 0, 0], ["Sn", "4b", 0.5, 0.5, 0.5], ["O", "24e", 0.2505, 0, 0]], "relaxed_in": "r²SCAN", "starting_structure": "a calculated one from the Alexandria database"}, "values": {"gap_slope_with_pressure_meV_per_GPa": 82.1, "gap_slope_with_log_volume_eV": -13.6, "least_direct_gap_slope_with_log_volume_eV": -13.6, "hydrostatic_bulk_modulus_GPa": 166}, "ground_state": {"method": "r²SCAN", "program": "dft", "energy_above_hull_meV_per_atom": 0, "band_gap_eV": 4.85, "band_gap_with_spin_orbit_eV": 4.85, "magnetic_order": "none"}, "notes_on_the_results": {"notes": ["With 2% less and more volume (steps of 0.02 in ln V), and the shape and atoms relaxed, the pressure changes by +3.47 and −3.17 GPa, which is a bulk modulus of 166 GPa.", "The r²SCAN gap changes by +276 meV when squeezed and by −270 meV when stretched, so dE/d ln V is −13.64 eV and dE/dP is 82.1 meV per GPa.", "The gap stays direct, so the least direct gap has nearly the same slope."]}, "run_times": {"this_property": ["r²SCAN relaxation in a fixed cell, 3 runs (10 atoms, 7×7×7 k-mesh): from 9 s (1 step) to 13 s (3 steps) on 4 vCPUs (AMD EPYC), summing to 35 s.", "r²SCAN single point with band energies, 3 runs (10 atoms, 4×4×4 k-mesh, bands at 22 k-points): 11 to 12 s each on 4 vCPUs (AMD EPYC), summing to 34 s.", "Together these used 4.6 vCPU-minutes."]}}